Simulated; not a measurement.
{"property": "how strain changes a hop's barrier", "host": "rutile SnO2", "formula": "SnO2", "defect": "an interstitial Ru", "symbol": "Ru_i", "method": "Plane-wave PAW DFT, in a supercell of 120 sites with one k-point away from Γ, Gaussian smearing of 0.01 eV and no symmetry, at 0 K and without vibrations, dispersion or spin–orbit coupling. The starts are the lowest form and the highest saddle of the lowest path for long-range travel that a search with elastic bands had found in r²SCAN, without strain and with an older build. r²SCAN relaxed the atoms to 0.005 eV/Å without strain, and to 0.01 at each strain of the series. The saddle, to twice those forces, came from a minimum-mode search that tested its curvature and order once but not its ends, and was mostly followed by relaxations across that mode and our own Newton steps along it. HSE06, PBEsol and DD-r²SCAN each moved the atoms again, without strain. Each method has its own lattice and elastic constants, and its cutoff's middle is 570 eV in r²SCAN, 510 eV in HSE06, 510 eV in PBEsol and 570 eV in DD-r²SCAN. DD-r²SCAN is a dielectric-dependent global hybrid on r²SCAN, whose 24.3% of exact exchange is the inverse of r²SCAN's optical permittivity. Each relaxed cell was searched for lower electronic states, with an open shell's net spin held. A strained one starts from the unstrained structure and magnetic order, so another form may come lower under strain. Dipoles come from the stress less the perfect supercell's, averaged over the defect's own symmetry. Charged formation energies have Kumagai and Oba's correction, with r²SCAN's static permittivity and its slope in the strain. Their dipoles take the band edge's own slope, in place of the program's estimated offset. A barrier is a plain difference of energies.", "known_error": "This kind missed its check against measurements. The main methods missed five measured migration volumes, all small, by 93% of their mean size on average. Only one was in a host with a gap, germanium, where r²SCAN has the right sign but over twice the size. No saddle's anisotropy was checked. A migration volume can depend on the supercell's size, mostly in oxides and Ge. In r²SCAN a larger supercell changed 13 of 77 migration volumes by over 10% and 0.5 Å³, with a median of 19% among those. Ten of them were among the 32 in oxides, and two among the five in Ge.", "definitions": "Strain and stress are positive in tension. The conventional cell's a lies along x and its b in the plane of x and y, and tensors are listed as xx, yy, zz, yz, xz and xy. The elastic dipole is minus the formation energy's slope in the strain, with the atoms' chemical potentials fixed. The relaxation volume is that energy's slope in the pressure, where 1 Å³ is 6.24 meV/GPa. It's the crystal's change of volume at a fixed number of sites. An atom's listed neighbours are only its nearest, and may leave out bonds that are over about a tenth longer. A charged defect's values depend on where its electrons go, and have the Fermi level tied to the valence band's top unless they name the conduction band. Where a strain splits either edge, dipoles and slopes take its mean. The barrier is the saddle's energy over the lowest form's, which needn't lie beside it, and leaves out the defect's formation. The migration dipole is the saddle's less the mean over the lowest form's orientations, and a positive migration volume means that pressure raises the barrier. Under biaxial strain the crystal is a film on the named plane with a free face, and under uniaxial stress a bar along the named direction with free sides, both by linear elasticity. Slopes are for the printed orientation under each equivalent plane or direction. The series takes at each sign the one that lowers the energy most, as if the defect could turn, and does so for the form and the saddle separately, so it gives the easiest copy of this hop, which needn't be enough for long-range travel. The barrier's slopes hold only while a strain splits the lowest form's orientations by less than kT.", "notes": ["In the search its energy depended noticeably on the supercell's size.", "By the search, a change of spin on the way could lower the barrier.", "Another path's top lay within 0.15 eV of this saddle, and could come lower under strain.", "This charge needn't be the stable one at a given Fermi level.", "Without strain, one such path runs only along one line, or any equivalent one, and the search found none as low that spreads further.", "All the methods share a supercell and k-point that needn't have the host's symmetry. Where an unpaired electron has nearly equal orbitals to choose from, that can pick one or turn the dipole.", "In r²SCAN a first series tipped the lowest form into a form that is 0.06 eV lower even without strain, and all its values are for that form.", "In r²SCAN the program doubted the state or energy of the saddle (barrier_unreliable).", "HSE06 has no value for the saddle, since its run didn't finish.", "In PBEsol the program doubted the state or energy of the saddle (changed_orbitals).", "DD-r²SCAN has no value for the saddle, since its run didn't finish.", "At some strains the program doubted the state or energy of the saddle (changed_orbitals).", "The series has no value for the saddle at a biaxial strain of -2% and a biaxial strain of -1%, since its run didn't finish."], "host_crystal": {"space_group": "P4_2/mnm", "a_b_c_Å": {"r²SCAN": [4.76, 4.76, 3.201], "HSE06": [4.755, 4.755, 3.188], "PBEsol": [4.769, 4.769, 3.212], "DD-r²SCAN": [4.721, 4.721, 3.172]}, "volume_per_atom_Å3": {"r²SCAN": 12.08, "HSE06": 12.01, "PBEsol": 12.18, "DD-r²SCAN": 11.78}, "bulk_modulus_GPa": {"r²SCAN": 203, "HSE06": 206, "PBEsol": 187, "DD-r²SCAN": 227}, "elastic_constants_in_r²SCAN_GPa": {"C11": 255, "C12": 174, "C13": 152, "C33": 437, "C44": 100, "C66": 205}, "band_gap_eV": {"r²SCAN": 1.78, "HSE06": 2.94, "PBEsol": 0.92, "DD-r²SCAN": 4.32}, "gap_under_pressure_meV_per_GPa": {"r²SCAN": 53.5, "HSE06": 55.0, "PBEsol": 53.6, "DD-r²SCAN": 53.7}}, "lowest_form": {"charge": 3, "net_spin_μB": 1, "structure_in_r²SCAN": {"point_group_within_0.04_Å": "2/m", "in_words": "One Ru lies between the sites, with 6 O at 1.97 to 2.11 Å and 2 Sn at 2.73 Å. The host's other largest moves are Sn by 0.35 Å and Sn by 0.35 Å. The largest moments, in μB, are 0.79 on Ru.", "nearest_atoms_Å": ["Ru 0.00 0.00 0.00", "O -1.07 -1.65 0.00", "O 1.07 1.65 0.00", "O -1.32 0.82 -1.42", "O 1.32 -0.82 1.42", "O 1.32 -0.82 -1.42", "O -1.32 0.83 1.42", "Sn 2.73 0.02 0.00", "Sn -2.73 -0.02 0.00"]}, "Bader_charges_and_volumes_in_r²SCAN": "Ru +1.40 e and 11.2 Å³; the perfect host's O -1.31 e and 13.2 Å³; the perfect host's Sn +2.63 e and 9.9 Å³", "elastic_dipole_eV": {"r²SCAN": [10.6, 22.0, 9.8, 0.0, 0.0, 2.1], "HSE06": [11.3, 22.1, 8.9, 0.0, 0.0, 2.3], "PBEsol": [9.0, 20.8, 9.7, 0.0, 0.0, 1.0], "DD-r²SCAN": [11.7, 22.8, 9.5, 0.0, 0.0, 2.9]}, "relaxation_volume_Å3": {"r²SCAN": 11.9, "HSE06": 12.0, "PBEsol": 12.1, "DD-r²SCAN": 11.2}, "relaxation_volume_with_the_Fermi_level_at_the_conduction_band_Å3": {"r²SCAN": 37.7, "HSE06": 38.4, "PBEsol": 37.8, "DD-r²SCAN": 37.0}}, "saddle": {"charge": 3, "net_spin_μB": 1, "structure_in_r²SCAN": {"point_group_within_0.04_Å": "m", "in_words": "One Ru lies between the sites, with 2 O at 1.88 Å, 1 O at 2.08 Å, 2 O at 2.25 to 2.26 Å and 1 Sn at 2.54 Å. One Sn lies between the sites, with 4 O at 1.94 to 2.12 Å and 1 Ru at 2.54 Å. A site of Sn, which in the perfect crystal has 6 neighbours at a mean 2.06 Å, is empty, with 1 O at 1.86 Å, 1 O at 2.04 Å and 4 O at 2.36 to 2.38 Å from its middle. The host's other largest moves are O by 0.32 Å, O by 0.31 Å, O by 0.31 Å and O by 0.31 Å. The largest moments, in μB, are 0.68 on Ru.", "nearest_atoms_Å": ["Sn 0.60 1.10 0.00", "Ru -0.69 -1.09 0.00", "O 1.37 -1.35 -0.01", "O -0.91 -1.09 1.86", "O -0.92 -1.05 -1.86", "O 1.16 1.02 1.85", "O 1.16 1.02 -1.85", "O -1.39 1.40 -0.01", "O 1.40 3.07 0.00", "O -1.32 -3.25 0.01", "O -2.93 -1.35 0.01"]}, "Bader_charges_and_volumes_in_r²SCAN": "Ru +1.43 e and 12.1 Å³; Sn +2.36 e and 10.8 Å³", "elastic_dipole_eV": {"r²SCAN": [15.7, 17.7, 31.5, 0.0, 0.0, 16.2], "PBEsol": [14.1, 16.6, 29.6, 0.7, 0.3, 14.3]}, "relaxation_volume_Å3": {"r²SCAN": 15.3, "PBEsol": 15.2}, "relaxation_volume_with_the_Fermi_level_at_the_conduction_band_Å3": {"r²SCAN": 41.0, "PBEsol": 41.0}}, "hop": {"largest_moves_between_its_ends": "Ru by (1.0, -1.4, 0.0) Å and Sn by (-0.8, -0.5, 0.0) Å", "barrier_eV": {"r²SCAN": 2.1, "PBEsol": 1.9}, "migration_dipole_eV": {"r²SCAN": [-0.5, 1.4, 21.8, 0.0, 0.0, 16.2], "PBEsol": [-0.7, 1.8, 19.9, 0.7, 0.3, 14.3]}, "migration_volume_Å3": {"r²SCAN": 3.4, "PBEsol": 3.2}, "slopes_of_the_barrier": {"meV_per_%_of_biaxial_strain": {"(0 0 1)": {"r²SCAN": 142, "PBEsol": 131}}, "meV_per_%_of_strain_under_uniaxial_stress": {"[1 0 0]": {"r²SCAN": 44, "PBEsol": 46}, "[0 1 0]": {"r²SCAN": 13, "PBEsol": 5}}}, "classical_rates_with_an_assumed_prefactor_of_1e13_per_s": {"at_400_°C": {"log10_of_hops_per_s": {"r²SCAN": -2.7, "PBEsol": -1.2}, "factor_at_1_GPa_of_pressure": {"r²SCAN": 0.69, "PBEsol": 0.71}, "range_of_the_methods_in_decades": 1.5}}}, "agreement_of_the_methods": "Each of the defect's volumes and slopes has 2 to 4 methods. Of the 8 that aren't close to zero, they agree on every sign, and their range is a median 4% of the largest size.", "series_in_r²SCAN": {"hydrostatic_pressure": {"volume_change_%": [-1.5, 0.0, 1.5], "pressure_GPa": [3.18, 0.0, -2.92], "lowest_form": {"mean_distance_from_Ru_to_its_6_nearest_O_Å": [2.057, 2.062, 2.066]}, "saddle": {"mean_distance_from_Ru_to_its_3_nearest_O_Å": [1.936, 1.943, 1.951]}, "barrier_eV": [2.165, 2.097, 2.036]}, "biaxial_strain_on_(0 0 1)": {"strain_%": [-2.0, -1.0, 0.0, 1.0, 2.0], "stress_GPa": [-6.9, -3.34, 0.0, 3.11, 6.0], "volume_change_per_unit_strain": 1.31, "lowest_form": {"mean_distance_from_Ru_to_its_6_nearest_O_Å": [2.055, 2.058, 2.062, 2.065, 2.069]}, "saddle": {"mean_distance_from_Ru_to_its_3_nearest_O_Å": [null, null, 1.943, 1.952, 1.962]}, "barrier_eV": [null, null, 2.097, 2.25, 2.427]}, "uniaxial_stress_along_[1 0 0]_unless_another_is_named": {"strain_%": [-1.0, 0.0, 1.0], "stress_GPa": [-1.27, 0.0, 1.29], "volume_change_per_unit_strain": 0.26, "lowest_form": {"direction": ["[1 0 0]", null, "[0 1 0]"], "mean_distance_from_Ru_to_its_6_nearest_O_Å": [2.059, 2.062, 2.061]}, "saddle": {"direction": ["[1 0 0]", null, "[0 1 0]"], "mean_distance_from_Ru_to_its_3_nearest_O_Å": [1.94, 1.943, 1.944]}, "barrier_eV": [2.142, 2.097, 2.201]}}, "run_times": ["r²SCAN relaxation and search for lower states of the perfect supercell, in the DFT code (120 atoms): 69 s on 8 vCPUs (AMD EPYC).", "r²SCAN relaxation and search for lower states, in the DFT code, 2 runs (121 atoms): 601 to 820 s each on 8 vCPUs (AMD EPYC 9755).", "r²SCAN relaxations and searches for lower states under strain of the perfect supercell, in the DFT code, 4 runs (120 atoms): 148 to 257 s each on 8 vCPUs (AMD EPYC, Intel Xeon).", "r²SCAN relaxations and searches for lower states under strain, in the DFT code, 2 runs (121 atoms): 3,328 to 4,354 s each on 8 vCPUs (AMD EPYC 9755).", "r²SCAN saddle search and search for lower states, in the DFT code (121 atoms): 6,228 s on 8 vCPUs (AMD EPYC 9755).", "r²SCAN saddle searches and searches for lower states under strain, in the DFT code (121 atoms): 23,774 s on 8 vCPUs (AMD EPYC).", "HSE06 relaxation and search for lower states of the perfect supercell, in the DFT code (120 atoms): 27 s on one H200.", "HSE06 relaxation and search for lower states, in the DFT code (121 atoms): 45 s on one H100.", "HSE06 saddle search and search for lower states, in the DFT code, 2 runs (121 atoms): 773 to 854 s each on one H100.", "PBEsol relaxation and search for lower states of the perfect supercell, in the DFT code (120 atoms): 44 s on 8 vCPUs (AMD EPYC).", "PBEsol relaxation and search for lower states, in the DFT code (121 atoms): 246 s on 8 vCPUs (AMD EPYC 9755).", "PBEsol saddle search and search for lower states, in the DFT code (121 atoms): 5,805 s on 8 vCPUs (AMD EPYC 9755).", "DD-r²SCAN relaxation and search for lower states of the perfect supercell, in the DFT code (120 atoms): 31 s on one H200.", "DD-r²SCAN relaxation and search for lower states, in the DFT code (121 atoms): 64 s on one H100.", "DD-r²SCAN saddle search and search for lower states, in the DFT code, 2 runs (121 atoms): 690 to 726 s each on one H100."]}